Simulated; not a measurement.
{"formula": "Bi3SBr7", "space_group": "P3m1", "property": "orbital make-up of the electronic states", "method": {"name": "r²SCAN+rVV10, with Löwdin's projections of the states", "program": "our DFT code", "known_error": "In our tests on 61 crystals, our DFT code and VASP agreed within 0.05 eV on a centre and 1 point on a share nine times in ten, but another choice of orbitals often changes a share by 10 to 60% of itself, and typically moves a centre by 0.1 eV, or by 0.3 for an early metal's d and 0.7 for a metal's p."}, "notes": ["Our DFT code projects the states on free atoms' orbitals, made orthogonal by Löwdin's method, and our own script averages over energy, so counts and shares are approximate.", "A shell's centre is the mean energy of the middle 80% of its filled states, over all its element's atoms, and its marks are the means around their 10% and 90% points. Its count includes its share of the bonds, so a formally empty shell has one too.", "Energies are from the valence-band top, and states are counted down to −17 eV. A shell may have gaps between its marks, so its centre is a mean and needn't be a level. Weight in a distant band can pull a mark far out, and the centre too.", "The shares of the highest filled and the lowest empty state are means over any states that are degenerate with them. Those within 0.3 eV can differ, since a flatter band nearby can outweigh that state.", "The rest of the states lies in shells that aren't named, such as most elements' outer s, or in no orbital, as between the atoms.", "These states are calculated without spin–orbit coupling, which would split Bi 6p and Br 4p.", "The remaining notes are on the crystal's structure and ground state.", "Without spin–orbit coupling, the gap in r²SCAN+rVV10 of a compound of Pb, Bi or Po can be far wider than the real one, as it is in PbTe and Bi₂Te₃.", "With spin–orbit coupling a gap in r²SCAN+rVV10 is usually too narrow, so it needn't be nearer the real one than the gap without."], "structure": {"cell": {"a": 8.17, "c": 6.344}, "sites": [["Bi", "3d", 0.1607, 0.8393, 0], ["S", "1a", 0, 0, 0.2295], ["Br", "1b", "1/3", "2/3", 0.7147], ["Br", "3d", 0.5029, 0.4971, 0.2502], ["Br", "3d", 0.8343, 0.1657, 0.7298]], "relaxed_in": "r²SCAN+rVV10", "starting_structure": "a calculated one, made by putting other elements into a structure from the Materials Project or the Crystallography Open Database and relaxing it with the learned potential PET-OMat"}, "values": {"filled_shells": {"Bi 6s": {"electrons_per_atom": 2.0, "centre_eV": -9.37, "lower_mark_eV": -12.8, "upper_mark_eV": -2.6}, "Bi 6p": {"electrons_per_atom": 2.1, "centre_eV": null, "lower_mark_eV": null, "upper_mark_eV": -2.0}, "S 3p": {"electrons_per_atom": 4.6, "centre_eV": -1.61, "lower_mark_eV": -4.5, "upper_mark_eV": -0.2}, "Br 4p": {"electrons_per_atom": 5.3, "centre_eV": -1.57, "lower_mark_eV": -3.3, "upper_mark_eV": -0.4}}, "shares_within_0.3_eV_of_the_valence_band_top_percent": {"Br 4p": 67, "S 3p": 19, "Bi 6s": 11, "Bi 6p": 1, "the rest": 1}, "shares_within_0.3_eV_of_the_conduction_band_bottom_percent": {"Bi 6p": 70, "Br 4p": 14, "S 3p": 3, "the rest": 13}, "shares_of_the_highest_filled_state_percent": {"Br 4p": 65, "S 3p": 21, "Bi 6s": 12, "Bi 6p": 1, "the rest": 1}, "shares_of_the_lowest_empty_state_percent": {"Bi 6p": 71, "Br 4p": 13, "S 3p": 1, "the rest": 15}}, "ground_state": {"method": "r²SCAN+rVV10", "program": "our DFT code", "energy_above_hull_meV_per_atom": 15, "magnetic_order": "none"}, "notes_on_the_results": {"notes": ["Part of Bi 6p lies far down, among the s bands, which pull its lower mark down to −12.2 eV, and can pull its centre too, which comes out at −3.81 eV, so neither is given as a value."]}, "run_times": {"this_property": ["Our DFT code, r²SCAN+rVV10 single point with density of states (11 atoms, 4×4×4 k-mesh, 576-point k-mesh for the density of states): 34 s on 16 vCPUs (AMD EPYC)."]}}